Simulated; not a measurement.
{"formula": "Cu2CoSnS4", "space_group": "I-42m", "property": "relaxed structure and ground state", "method": {"name": "AM05", "program": "VASP 6.6.1", "in_general": "The crystal is relaxed with density functional theory in VASP, a plane-wave PAW code, using AM05, a GGA functional, with spin. DFT starts from a learned potential's guess (PET-MAD or PET-OMat) where that lies near the starting structure, and from the starting structure too where the guess goes far. A few collinear magnetic orders are tried wherever a moment survives, and the relaxation keeps the starting symmetry unless such an order lowers it. All this is at 0 K, for perfectly ordered crystals, without zero-point energy, spin–orbit coupling, a Hubbard U or long-range dispersion forces. VASP gives the energies, forces and stresses, and our own optimiser moves the atoms and the cell, with the stress corrected for the finite cutoff.", "caveats": ["The ground state's runs didn't search the filling of the open d or f shell, so a state of lower energy, perhaps with a gap, may have been missed."]}, "caution": "Some of these results are doubtful; see the notes after them.", "structure": {"cell": {"a": 5.324, "c": 10.553}, "sites": [["Cu", "4d", 0, 0.5, 0.25], ["Co", "2a", 0, 0, 0], ["Sn", "2b", 0, 0, 0.5], ["S", "8i", 0.2269, 0.2269, 0.1315]], "relaxed_in": "AM05", "starting_structure": "a measured one from the Crystallography Open Database", "before_relaxation": {"space_group": "I-42m", "cell": {"a": 5.396, "c": 10.789}, "sites": [["Cu", "4d", 0, 0.5, 0.25], ["Co", "2a", 0, 0, 0], ["Sn", "2b", 0, 0, 0.5], ["S", "8i", 0.2421, 0.2421, 0.1332]]}}, "values": {"volume_Å3_per_atom": 18.69, "density_g_per_cm3": 4.81, "band_gap_eV": 0.0, "magnetic_order": "antiferromagnetic", "net_spin_moment_μB_per_formula_unit": 0.0, "largest_atomic_spin_moment_μB": 1.77}, "measured": ["Measured at an unlisted temperature: a = 5.396 Å and c = 10.789 Å (Gulay et al., Journal of Alloys and Compounds 377, 306, 2004; COD 1533607). The relaxed volume is 4.8% smaller. In the measured cell, the relaxed fractional coordinates put every atom within 0.12 Å of its measured place. One Co atom's 4 nearest S in the measured crystal lie at a mean of 2.34 Å, and in the relaxed one the same atoms lie at a mean of 2.20 Å. Either the calculation or the measurement may be at fault, since published coordinates are often much less sure than the cell."], "notes_on_the_results": {"notes": ["Relaxed Cu₂CoSnS₄: space group I-42m, 8 atoms in the primitive cell, 18.69 Å³ per atom, 4.81 g/cm³", "Neighbours: Cu has 4 S at 2.27 Å [CuS₄ tetrahedron]. Co has 4 S at 2.20 Å [CoS₄ tetrahedron, angles 102 to 113°]. Sn has 4 S at 2.48 Å [SnS₄ tetrahedron]. S has 1 Co at 2.20 Å, 2 Cu at 2.27 Å and 1 Sn at 2.48 Å. The shortest Cu–Co distance is 3.75 Å, Cu–Sn 3.75 Å, Cu–Cu 3.76 Å and Co–Sn 3.76 Å.", "Elemental S couldn't be calculated in AM05, so there is no formation energy.", "Magnetism: antiferromagnetic, with no net moment. Spins are parallel out to 5.32 Å, and opposed in all of the Co–Co pairs at 6.48 Å and in none at 7.53 Å. The spins form alternating (001) layers, 5.3 Å apart. The moments within atomic spheres, whose radii are about 0.4 of each atom's shortest bond and so grow with it, are Co ±1.77, S ±0.05 μB.", "This is the lowest state found from seven collinear starts. On the structure relaxed from parallel spins, rougher runs with fewer k-points give the states these energies in meV per Co, by the share of Co–Co pairs that are opposed: this order (none at 5.34 Å and all at 6.47 Å), −61; half at 5.34 Å and half at 6.47 Å, −61; all at 5.34 Å and half at 6.47 Å, −38; parallel, 0. With each relaxed and with the full k-points, this state lies 70 meV per Co below parallel spins. The list leaves out the state without moments, which lies at +237.", "By our own fit to the orders' energies, the couplings compete. So a non-collinear order, which this search leaves out, is likely to be lower.", "Band gap (AM05): none, as the valence and conduction bands overlap, by at least 0.09 eV. The density of states at the Fermi level, averaged over about 0.1 eV, is 0.27 per eV per atom."]}, "run_times": {"this_calculation": ["VASP, AM05 single point, 9 runs (8 atoms): from 39 s (147 k-points, light settings) to 2.0 min (392 k-points, spin-polarised) on 16 vCPUs, summing to 8.4 min.", "VASP, AM05 single point, 4 runs (16 atoms, spin-polarised): from 64 s (72 k-points, light settings) to 3.3 min (192 k-points) on 32 vCPUs, summing to 8.9 min.", "The learned potential PET-OMat, finite-difference Hessian to precondition DFT's relaxation, 5 runs: from 9 s (8 atoms) to 11 s (16 atoms) on 4 vCPUs (AMD EPYC), summing to 51 s.", "VASP, AM05 relaxation, 4 runs (8 atoms): from 2.7 min (147 k-points, 4 steps) to 7.3 min (360 k-points, spin-polarised, 3 steps) on 16 vCPUs, summing to 18 min.", "VASP, AM05 relaxation (16 atoms, 64 k-points, spin-polarised, 3 steps): 3.4 min on 32 vCPUs (Intel Xeon).", "VASP, AM05 single point with band energies (16 atoms, 192 k-points, bands at 231 k-points, spin-polarised): 25 min on 32 vCPUs (Intel Xeon).", "Together these used 27 vCPU-hours."]}}